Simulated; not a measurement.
{"formula": "C6H9O9P3", "space_group": "P-1", "property": "refractive index and optical absorption", "method": {"name": "r²SCAN+rVV10 by independent particles, moved to HSE06's gap, without excitons, local fields, phonons or spin–orbit coupling", "program": "dft", "known_error": "In our tests on three crystals of molecules or rare-gas atoms the refractive index was 6 to 9% too high, partly because their relaxed cells are denser than the measured ones."}, "notes": ["Local fields, which are strong in a molecule or a molecular ion, would lower the index most along its bonds, and can halve the birefringence, though they hardly changed a carbonate's.", "The onsets rest on HSE06's gap, which is too narrow in such crystals, and leave out excitons, which lower a real edge and so take back much of that error, or reverse it. In our two tests, that gap lay 0.3 and 0.4 eV above the measured edge of absorption.", "Coordinates of k are in the reciprocal axes of the conventional cell.", "The remaining notes are on the crystal's structure and ground state.", "In a crystal of molecules, the gap in r²SCAN+rVV10 was typically 35 to 45% narrower than by G₀W₀ in our tests."], "values": {"refractive_index_at_long_wavelengths": 1.69, "electronic_permittivity": 2.86, "refractive_index_at_589_nm": 1.72, "refractive_index_at_589_nm_by_polarisation": {"at 9° from a": 1.57, "at 31° from b": 1.78, "at 52° from c": 1.8}, "birefringence_at_long_wavelengths": 0.198, "birefringence_at_589_nm": 0.224, "abbe_number": 32, "onset_of_direct_absorption_at_1_per_μm_eV": 5.08, "onset_above_band_gap_eV": 0.1, "onset_of_direct_absorption_at_10_per_μm_eV": 5.41, "direct_absorption_at_589_nm_per_μm": 0, "efficiency_of_an_ideal_solar_cell_0.5_μm_thick_by_direct_absorption_percent": 0.0}, "structure": {"cell": {"a": 7.498, "b": 9.263, "c": 9.553, "alpha": 109.53, "beta": 103.07, "gamma": 110.92}, "sites": [["C", "2i", 0.1685, 0.3933, 0.3513], ["C", "2i", 0.1799, 0.3176, 0.4553], ["C", "2i", 0.2403, 0.5718, 0.414], ["C", "2i", 0.2579, 0.4198, 0.6213], ["C", "2i", 0.3226, 0.6753, 0.581], ["C", "2i", 0.3268, 0.5984, 0.6836], ["H", "2i", 0.0756, 0.375, -0.02], ["H", "2i", 0.1245, 0.1786, 0.4057], ["H", "2i", 0.1861, 0.0917, 0.0179], ["H", "2i", 0.192, 0.0577, 0.6239], ["H", "2i", 0.2307, 0.6295, 0.3325], ["H", "2i", 0.322, 0.9441, 0.8623], ["H", "2i", 0.3195, -0.0141, 0.4112], ["H", "2i", 0.3844, 0.6774, 0.8127], ["H", "2i", 0.3979, 0.5641, 0.0707], ["P", "2i", 0.0587, 0.2536, 0.1389], ["P", "2i", 0.2809, 0.3315, 0.761], ["P", "2i", 0.4298, 0.9067, 0.6627], ["O", "2i", 0.0032, 0.3575, 0.054], ["O", "2i", 0.1262, 0.9106, 0.8986], ["O", "2i", 0.129, 0.1337, 0.6683], ["O", "2i", 0.2304, 0.217, 0.0947], ["O", "2i", 0.2358, 0.425, 0.8989], ["O", "2i", 0.2965, 0.9492, 0.5564], ["O", "2i", 0.3413, 0.0169, 0.3226], ["O", "2i", 0.4531, 0.9792, 0.8406], ["O", "2i", 0.4958, 0.6493, 0.1866]], "relaxed_in": "r²SCAN+rVV10", "starting_structure": "a measured one from the Crystallography Open Database"}, "ground_state": {"method": "r²SCAN+rVV10", "program": "dft", "energy_above_hull_meV_per_atom": 86, "magnetic_order": "none"}, "notes_on_the_results": {"notes": ["Every transition is moved up by 0.79 eV, which makes the least direct gap 5.00 eV, as in HSE06. The band gap in HSE06 is 4.98 eV, and without phonons nothing is absorbed between the two.", "The transition across r²SCAN+rVV10's least direct gap, at the zone-boundary point k = (0, 0.5, 0), is forbidden or nearly so: its Kane energy 2|p|²/m is under 0.01 eV. The first transition at that point whose mean Kane energy is 1 eV or more lies 0.41 eV higher.", "Some polarisation reaches 1 per μm at 5.04 eV, and at 5.63 eV all of them do, a spread of 0.58 eV. The first polarisation lies at 41° from c and the last at 4° from a, 90° apart.", "Up to 12 eV, the mean ε₂, smoothed by 0.1 eV, has a peak of 7.7 at 5.8 eV."]}, "run_times": {"this_property": ["HSE06 single point with band energies (54 atoms, 12 k-points, bands at 6 k-points): 42 s on 16 vCPUs (Intel Xeon).", "r²SCAN+rVV10 single point with independent-particle optics (54 atoms, 36 k-points, 233 bands, k·p interpolation between the k-points): 2.1 min on 16 vCPUs (Intel Xeon).", "r²SCAN+rVV10 single point with independent-particle optics (54 atoms, 36 k-points, 1 k-point for the optics, 82 empty bands): 40 s on 16 vCPUs (Intel Xeon).", "Together these used 56 vCPU-minutes."]}}